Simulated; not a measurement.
{"formula": "La2AuZn3Al4", "space_group": "P-4m2", "property": "relaxed structure and formation energy", "method": {"name": "r²SCAN", "program": "dft", "known_error": "On alloys and other crystals with few anions or none in our tests, it missed measured formation enthalpies by 0.05 eV per atom and volumes by 1.5% on average. Its competing phases and elements may have used any of our builds. Put on one zero, their energies agreed within 0.13 meV per atom in nine of ten, but about one magnetic run in fifty ended in another state."}, "notes": ["A learned potential took the relaxation's first steps, and DFT finished it. No distortion of lower symmetry was looked for, except any that an order of spins or orbitals brings, so the crystal may be unstable against one.", "The values with spin–orbit coupling rest on a further run, with no atom moved. All the others leave it out.", "The hull is built from a list of measured and predicted phases of these elements, in the same method. Most of those were relaxed by a learned potential and then loosely by DFT, which in a few left the potential's cell as it was.", "In our tests the cohesive energies of 22 transition metals missed by 0.4 eV per atom on average, and a compound carries its elements' errors in proportion.", "The states at the Fermi level are averaged over about 0.1 eV.", "A label such as Zn1 counts that element's sites, in the structure's order.", "The formation energy is relative to double hcp La, fcc Au, hcp Zn and fcc Al.", "Our list of phases has no other structure of this formula, so none was compared."], "values": {"formation_energy_eV_per_atom": -0.561, "energy_above_hull_meV_per_atom": 32, "cohesive_energy_eV_per_atom": 3.57, "band_gap_eV": 0.0, "states_at_fermi_level_per_eV_per_atom": 0.33, "unenhanced_sommerfeld_coefficient_mJ_per_K2_per_mol_of_atoms": 0.78, "density_g_per_cm3": 6.43, "volume_Å3_per_atom": 20.12, "magnetic_order": "none", "formation_energy_with_spin_orbit_eV_per_atom": -0.57, "band_gap_with_spin_orbit_eV": 0.0, "states_at_fermi_level_with_spin_orbit_per_eV_per_atom": 0.33, "dimensions_of_bonding": 3, "is_polar": false, "nearest_neighbours_Å": {"Zn–Al": 2.53, "Au–Al": 2.57, "La–Zn": 3.3}, "neighbours": {"La": "6 Zn (4 at 3.30 and 2 at 3.45 Å), 8 Al (4 at 3.33 and 4 at 3.44 Å) and 2 Au at 3.45 Å", "Au": "4 Al at 2.57 Å, 4 Zn at 3.06 Å and 4 La at 3.45 Å [distorted cuboctahedron]", "Zn1": "4 Al at 2.57 Å, 4 Au at 3.06 Å and 4 La at 3.45 Å [distorted cuboctahedron]", "Zn2": "5 Al (1 at 2.53 and 4 at 2.61 Å) and 4 La at 3.30 Å", "Al1 and Al2": "4 Zn at 2.61 Å, 4 Al at 3.06 Å and 4 La at 3.44 Å [distorted cuboctahedron]", "Al3": "3 Zn (1 at 2.53 and 2 at 2.57 Å), 2 Au at 2.57 Å and 4 La at 3.33 Å"}, "lowest_mixture_of_other_formulas": [{"formula": "LaZn2Al2", "space_group": "I4/mmm", "share_of_atoms": 0.667, "formation_energy_eV_per_atom": -0.507, "structure_is_from": "the Materials Project"}, {"formula": "La2Au3ZnAl4", "space_group": "P-4m2", "share_of_atoms": 0.333, "formation_energy_eV_per_atom": -0.766, "structure_is_from": "Alexandria"}], "energy_above_that_mixture_meV_per_atom": 32}, "structure": {"cell": {"a": 4.331, "c": 10.725}, "sites": [["La", "2g", 0, 0.5, 0.2503], ["Au", "1a", 0, 0, 0], ["Zn", "1b", 0.5, 0.5, 0], ["Zn", "2g", 0, 0.5, 0.6352], ["Al", "1c", 0.5, 0.5, 0.5], ["Al", "1d", 0, 0, 0.5], ["Al", "2g", 0, 0.5, 0.8708]], "relaxed_in": "r²SCAN", "before_relaxation": {"source": "a calculated one from the Alexandria database", "space_group": "P-4m2", "cell": {"a": 4.352, "c": 10.781}, "sites": [["La", "2g", 0, 0.5, 0.2509], ["Au", "1a", 0, 0, 0], ["Zn", "1b", 0.5, 0.5, 0], ["Zn", "2g", 0, 0.5, 0.6352], ["Al", "1c", 0.5, 0.5, 0.5], ["Al", "1d", 0, 0, 0.5], ["Al", "2g", 0, 0.5, 0.8693]]}}, "notes_on_the_results": {"notes": ["No lower state came from starting with parallel or opposed spins."]}, "run_times": {"relaxation_and_ground_state": ["The learned potential PET-MAD, first guess at the structure, which DFT may not use (10 atoms): 12 s on 4 vCPUs (AMD EPYC).", "r²SCAN single point, 8 runs (10 atoms): from 9 s (196 k-points, light settings) to 28 s (192 k-points, spin-polarised, light settings) on 4 vCPUs (AMD EPYC), summing to 2.6 min.", "r²SCAN single point, 4 runs (20 atoms, spin-polarised, light settings): from 17 s (98 k-points) to 23 s (96 k-points) on 16 vCPUs (AMD EPYC), summing to 80 s.", "r²SCAN relaxation, 2 runs (10 atoms): 11 s (196 k-points, 6 steps) and 14 s (432 k-points, 5 steps) on 16 vCPUs (AMD EPYC).", "r²SCAN single point with band energies (10 atoms, 256 k-points, bands at 121 k-points): 14 s on 16 vCPUs (AMD EPYC).", "r²SCAN single point with density of states (10 atoms, 147 k-points, 1,176-point k-mesh for the density of states): 10 s on 16 vCPUs (AMD EPYC).", "r²SCAN+SOC single point with density of states (10 atoms, 147 k-points, 1,176-point k-mesh for the density of states): 24 s on 16 vCPUs (AMD EPYC).", "Together these used 52 vCPU-minutes."]}}